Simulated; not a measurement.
{"material": "amorphous C₉₅H₅ at 3.084 g/cm³", "nominal_atomic_percent": {"C": 95.0, "H": 5.0}, "how_its_cells_were_made": "Learned potentials (NEPs) cooled 6 melts of about 105 atoms (starting temperature 4000 K) at 35 to 560 K/ps, at the stated density. Of several coolings of each, the amorphous one of lowest energy was annealed by the learned potential PET-MAD. The amorphous ones were 5 from NEP89. VASP, in r²SCAN+rVV10 without spin, then relaxed each glass's atoms at 0 K. Springs hindered gas molecules from forming while it was hot. The density is an input. So fast a quench leaves far more dangling bonds than a real film has, and the composition may really crystallise or unmix.", "remarks": ["Some of these results are doubtful; see the notes after them."], "cell": "Number 4 of 5. One cell's values scatter about the glass's.", "atoms_in_the_cell": {"C": 99, "H": 6}, "structure": {"method": "A learned potential's quench, last relaxed in r²SCAN+rVV10 by our DFT code.", "cubic_cell_side_angstrom": 8.633, "positions_angstrom": {"C": [[6.93, 7.74, 3.76], [4.25, 2.08, 2.34], [8.56, 1.31, 0.96], [3.09, 3.21, 6.84], [5.17, 5.32, 4.3], [7.23, 6.36, 3.11], [7.7, 2.75, 7.45], [4.67, 1.99, 3.73], [1.32, 1.44, 7.7], [1.3, 5.5, 2.19], [8.25, 3.51, 2.59], [3.4, 6.88, 2.01], [4.1, 2.62, 5.92], [6.07, 0.57, 8.27], [1.87, 5.19, 7.24], [7.11, 0.33, 5.96], [3.5, 3.28, 8.38], [6.38, 2.92, 7.61], [1.53, 0.13, 7.12], [1.45, 3.79, 4.08], [0.66, 6.87, 1.92], [2.81, 7.05, 0.57], [5.49, 7.13, 5.89], [0.69, 7.79, 3.12], [2.72, 4.54, 6.24], [0.48, 7.04, 5.74], [4.96, 6.27, 1.85], [1.38, 6.56, 6.83], [6.09, 4.3, 8.11], [7.45, 3.93, 1.41], [1.13, 3.58, 0.53], [8.38, 1.46, 7.98], [8.61, 2.86, 1.28], [7.67, 5.21, 5.29], [1.28, 0.53, 1.23], [7.55, 0.45, 1.64], [8.03, 0.04, 3.17], [8.36, 5.61, 3.98], [2.99, 3.0, 2.22], [0.85, 6.67, 4.3], [0.82, 7.57, 7.96], [6.82, 3.34, 4.41], [1.18, 4.99, 0.85], [7.88, 6.49, 1.67], [5.86, 0.99, 5.51], [3.55, 0.85, 0.43], [7.44, 5.09, 8.01], [2.68, 7.15, 6.3], [7.71, 2.65, 3.71], [3.11, 8.33, 2.68], [2.67, 5.74, 2.71], [1.02, 3.89, 7.56], [7.87, 7.63, 8.11], [3.85, 4.77, 0.08], [2.4, 2.86, 0.77], [0.5, 4.6, 3.18], [5.9, 3.82, 1.03], [6.41, 4.51, 4.9], [8.4, 0.76, 5.35], [5.19, 7.83, 8.34], [4.6, 4.82, 1.4], [1.67, 2.64, 6.88], [1.37, 7.64, 0.72], [6.81, 7.53, 5.33], [3.24, 6.69, 5.14], [7.2, 6.47, 7.4], [1.96, 2.63, 3.31], [4.96, 5.24, 7.67], [5.34, 0.02, 1.92], [2.31, 6.03, 4.22], [4.62, 6.54, 5.0], [2.16, 1.4, 0.41], [5.71, 8.47, 3.35], [2.55, 4.63, 4.74], [5.87, 5.7, 3.0], [3.01, 8.34, 7.03], [0.8, 8.53, 5.82], [4.21, 2.96, 4.57], [8.5, 1.37, 4.01], [1.34, 1.46, 3.48], [7.7, 6.53, 5.97], [5.67, 7.43, 1.08], [5.38, 0.87, 4.18], [5.05, 1.72, 6.32], [8.05, 5.2, 0.78], [8.27, 4.07, 7.21], [5.33, 2.37, 1.26], [7.29, 7.62, 0.95], [4.43, 2.11, 0.05], [1.68, 0.23, 2.7], [3.57, 4.42, 2.56], [3.93, 4.3, 4.05], [5.61, 6.72, 7.36], [3.97, 0.63, 1.88], [7.39, 0.32, 7.53], [2.5, 5.56, 0.01], [3.68, 8.13, 8.37], [5.45, 1.79, 7.71], [6.19, 1.01, 1.2]], "H": [[6.13, 4.72, 2.67], [3.55, 0.41, 6.41], [3.45, 8.31, 3.71], [1.29, 2.44, 5.89], [0.77, 3.46, 4.85], [4.61, 4.93, 6.69]]}}, "density": {"method": "It's an input.", "g_per_cm3": 3.08}, "pressure": {"method": "The static pressure at that density, in r²SCAN+rVV10 by our DFT code.", "known_error": "It was within 1.5 GPa of VASP's in 19 films. It depends on the quench, and isn't a prediction of a deposited film's stress.", "gpa": 4.8}, "thermal_conductivity": {"method": "Calculated by the harmonic theory of Allen and Feldman, in r²SCAN+rVV10 without spin, by our plane-wave PAW DFT code. That relaxed the cell's atoms again at its volume, to 0.003 eV/Å, and found its force constants by perturbation theory, at 500 eV and the k-point (¼, ¼, ¼). They were interpolated to 4×4×4 wavevectors. The long-ranged forces of the Born charges are left out in this cell, where the filled and empty levels at that k-point, which may be a defect's, lie within 0.5 eV, and the levels there are smeared by 0.05 eV. A mode's diffusivity sums its couplings to the others by the heat flux, and we gave that sum's delta function a Gaussian's standard deviation of 3 meV, which is four spacings of the lower half of the modes. The modes have Bose–Einstein statistics, and the structure is frozen at every temperature. Anharmonicity, the long free paths of sound waves, any electrons' heat and a film's interfaces are left out.", "known_error": "It failed its check, and can read far too low. For 17 films of silicon nitride, silicon and carbon at room temperature, it gave a median 0.7 of the measured value, and 0.4 to 1.0 for eight in ten. It told them apart no better than one constant does. Hydrogenated silicon came out at a third of the measured value, and a bulk diamond-like carbon at under a tenth. Three carbon films read 0.8 to 1.5 at room temperature, and 0.4 to 0.9 at 100 K.", "cautions": ["Some of these results are doubtful; see the notes after them."], "at_300_k_w_per_m_k": 2.28, "along_x_y_and_z_at_300_k_w_per_m_k": [2.41, 2.43, 2.0], "by_temperature_w_per_m_k": {"100 K": 0.441, "150 K": 0.897, "200 K": 1.39, "250 K": 1.86, "300 K": 2.28, "400 K": 2.92, "500 K": 3.36, "600 K": 3.65}, "notes_on_the_results": {"cautions": ["In this cell, halving or doubling the Gaussian changes the value at 300 K by 17%.", "In this cell, halving or doubling the Gaussian changes the value at 100 K by 50%."]}}, "notes_on_the_results": {"remarks": ["1 of the 6 melts ended with crystallites or stacked layers, and is left out."]}, "run_times": ["r²SCAN+rVV10 relaxation, perturbation theory and Allen–Feldman sums in our DFT code (105 atoms): 328 s on 16 vCPUs (AMD EPYC)."]}